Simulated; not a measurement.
{"material": "amorphous Co₄₄Fe₃₈Ta₁₁Zr₇", "nominal_atomic_percent": {"Co": 44.0, "Fe": 38.0, "Ta": 11.0, "Zr": 7.0}, "how_its_cells_were_made": "The learned potential PET-OMat-S 1.0 cooled 4 melts of about 100 atoms (starting temperature 1900 to 2000 K) at 15 to 130 K/ps, with its pressure corrected to DFT's, to 45% of their starting temperature, and then to 300 K in a few ps. VASP, in r²SCAN at one k-point, with collinear spin from a ferromagnetic start, then relaxed each glass's atoms and volume at 0 K. So fast a quench leaves more disorder than a real glass has, and the composition may really crystallise or unmix.", "cell": "Number 1 of 4. One cell's values scatter about the glass's.", "atoms_in_the_cell": {"Co": 43, "Fe": 37, "Ta": 11, "Zr": 7}, "structure": {"method": "A learned potential's quench, relaxed in r²SCAN by VASP.", "cubic_cell_side_angstrom": 10.803, "positions_angstrom": {"Co": [[8.3, 1.69, 5.49], [1.99, 3.02, 6.75], [9.16, 6.61, 4.53], [1.01, 8.46, 2.17], [5.42, 10.62, 8.08], [0.52, 9.66, 6.32], [3.46, 7.79, 5.31], [6.75, 10.54, 6.13], [4.45, 10.56, 5.59], [3.77, 4.97, 1.81], [9.08, 3.29, 9.84], [8.89, 3.49, 6.98], [10.36, 1.32, 6.79], [8.01, 10.08, 1.67], [8.34, 3.42, 1.48], [0.7, 7.38, 4.93], [5.67, 9.66, 1.86], [10.34, 10.56, 1.6], [1.31, 4.97, 1.67], [7.51, 8.19, 5.53], [2.64, 5.09, 10.42], [3.75, 2.37, 5.22], [6.96, 3.78, 8.57], [7.98, 5.78, 6.35], [2.14, 6.65, 3.24], [8.62, 1.26, 0.55], [4.34, 2.55, 2.67], [0.11, 3.31, 8.14], [2.47, 3.88, 3.5], [3.67, 8.54, 2.7], [4.38, 6.26, 3.69], [3.01, 7.11, 1.05], [4.15, 9.03, 0.25], [0.62, 4.02, 10.32], [2.14, 1.55, 3.48], [3.96, 6.79, 7.6], [5.1, 8.59, 9.06], [0.45, 5.0, 4.09], [5.44, 6.25, 5.91], [9.88, 10.08, 8.18], [3.15, 10.71, 9.58], [8.92, 5.37, 8.47], [2.66, 7.43, 9.39]], "Fe": [[9.59, 8.24, 1.1], [5.46, 8.54, 4.21], [9.12, 7.55, 9.47], [4.67, 3.73, 10.66], [4.35, 0.23, 3.34], [2.52, 2.93, 1.16], [8.99, 10.26, 5.95], [5.85, 1.85, 6.68], [6.8, 2.6, 10.64], [1.93, 0.84, 5.71], [0.3, 6.16, 8.88], [6.2, 1.93, 4.3], [0.18, 2.95, 5.21], [1.34, 0.54, 8.0], [3.62, 1.26, 7.38], [0.84, 6.82, 0.35], [2.19, 5.06, 8.13], [6.48, 10.64, 10.35], [6.63, 1.36, 1.99], [7.1, 5.25, 10.45], [5.2, 1.89, 9.06], [10.79, 0.64, 4.32], [7.58, 8.15, 2.91], [5.54, 7.04, 1.86], [7.51, 9.17, 8.18], [1.54, 7.34, 7.13], [8.72, 1.21, 3.19], [4.95, 4.18, 4.47], [6.74, 6.74, 8.15], [5.46, 8.54, 6.72], [6.78, 6.12, 4.11], [10.74, 5.24, 6.46], [7.96, 6.05, 2.05], [6.81, 3.9, 5.9], [7.07, 10.39, 3.88], [8.88, 9.95, 10.23], [10.39, 6.53, 2.61]], "Ta": [[3.01, 9.42, 7.35], [9.8, 9.08, 3.81], [2.58, 5.39, 5.52], [9.54, 5.42, 0.32], [6.14, 4.25, 2.07], [9.69, 7.76, 6.92], [2.61, 2.56, 9.39], [4.53, 1.14, 0.59], [4.83, 6.29, 10.14], [2.06, 9.51, 4.31], [7.06, 8.05, 0.08]], "Zr": [[4.61, 4.17, 7.54], [0.01, 2.66, 2.16], [8.71, 4.05, 4.03], [0.0, 1.27, 10.08], [8.02, 1.21, 8.33], [0.75, 9.01, 9.74], [2.07, 10.75, 1.46]]}}, "density": {"method": "The volume that VASP's r²SCAN gave after the learned potential's quench.", "known_error": "Against 31 measured amorphous metals it was 3% high on average, and its root-mean-square error in a change was 9%.", "g_per_cm3": 9.52}}